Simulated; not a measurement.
{"formula": "BaO", "space_group": "Fm-3m", "property": "point defect", "of": {"defect": "La on Ba's site"}, "method": {"name": "HSE06 supercell at one k-point, with the atoms held where r²SCAN left them after a search in PBEsol, and corrected for its size", "program": "VASP 6.6.1, with our DFT code for the band gap and the permittivities, and pydefect 0.10.1 for the correction", "known_error": "Twenty donors' levels were 0.13 eV from measured ones on average, but the eight deeper than 0.1 eV were 0.3 off and the worst 1.2."}, "notes": ["Charges from +1 to −1 were calculated, in a supercell of 54 atoms whose images lie 11.8 Å apart. There, at one mean-value k-point, away from Γ, VASP relaxed seven defect structures with PBEsol, and then, with r²SCAN, the best at each charge that the defect held. A relaxation stops, often at its first step in the second functional, once it is predicted to gain under 4 meV more in the first or 8 meV in the second, and that gain is counted. One that runs out of steps may have up to 50 meV left. The size correction (after Kumagai and Oba) uses a static permittivity of 59.", "Only the nearest neighbours are listed, so longer bonds may be left out.", "The remaining notes are on the crystal's structure and ground state.", "The gap in r²SCAN is typically 20 to 30% too narrow, by our tests."], "caution": "Some of these results are doubtful; see the notes after them.", "values": {"host_band_gap_eV": 3.32, "stable_charges": [1, 0], "transition_levels": [{"charges": "+1/0", "above_valence_band_eV": 3.32, "below_conduction_band_eV": 0.0, "kind": "shallow donor"}]}, "structure": {"cell": {"a": 5.544}, "sites": [["Ba", "4a", 0, 0, 0], ["O", "4b", 0.5, 0.5, 0.5]], "relaxed_in": "r²SCAN", "starting_structure": "a measured one from the Crystallography Open Database"}, "ground_state": {"method": "r²SCAN", "program": "our DFT code", "energy_above_hull_meV_per_atom": 0, "magnetic_order": "none"}, "notes_on_the_results": {"notes": ["VASP then ran HSE06 on two of the defect's structures and on the perfect cell, with the atoms held. Those are the states that were stable in r²SCAN or might become so, and the hybrid hasn't tested any other charge. The valence-band top is the perfect cell's highest level, moved by r²SCAN's step from its k-point to the true top, and the gap of 3.3 eV is HSE06's by our DFT code.", "As the Fermi level rises through the gap, the defect's charge goes from +1 to 0. (+1/0) is shallow: no deeper state of its electron was found, and a hydrogen-like model with a calculated band mass of 0.47 free-electron masses binds it by under 0.01 eV. No negative state was found to be stable in the gap.", "Counting from the valence-band top, the study from r²SCAN's energies, in the same gap, has (+1/0) shallow, under 0.01 eV from the conduction-band bottom by a hydrogen-like model.", "At a charge of +1, it has 6 O at 2.51 Å, where Ba had 6 O at 2.77 Å.", "In HSE06 some of the charge is in a band at a charge of 0, so that state is left out.", "Where La has a partly filled d or f shell, its levels are less sure, since its structures and spins are r²SCAN's, and a hybrid too can misplace such a shell. At a charge of −1 the extra electrons spread widely from each of the search's usual starting structures that settled in PBEsol, whose conduction band lies too low. So three distorted starting structures were relaxed again at a k-point where that band lies 0.32 eV higher. None gave a settled structure with those electrons localised in the gap. A DX centre isn't ruled out.", "These further numbers aren't settled. A state at a charge of 0 isn't counted, since some of the charge is in a band. If it is counted, then by HSE06's own states, at +1 and 0, (+1/0) lies 0.16 eV inside the conduction band. The energy of so spread an electron depends on the cell. At its one k-point, the perfect crystal's lowest empty level lies 0.37 eV above the conduction-band bottom, and the electron gains up to 0.11 eV by exchange with itself.", "A shallow level's depth isn't the hybrid's own, since the model takes its mass and permittivity from the study in r²SCAN. HSE06 often makes so wide a gap too narrow, by a few tenths of an eV or, in the widest, by over 2 eV, so levels may lie further from one edge or both than is given, and one just inside the true gap may be missed."]}, "run_times": {"this_property": ["Our DFT code, r²SCAN single point (2 atoms, 6×6×6 k-mesh): 3 s on 4 vCPUs (Intel Xeon).", "Our DFT code, HSE06 single point (2 atoms, 6×6×6 k-mesh): 3 s on 16 vCPUs (AMD EPYC).", "Our DFT code, r²SCAN single point with band energies (2 atoms, 432 k-points, bands at 4 k-points): 3 s on 4 vCPUs (Intel Xeon).", "Our DFT code, r²SCAN DFPT Γ-point phonons, permittivity and Born charges with their ground state (2 atoms, 7×7×7 k-mesh, further k-points of its own for the field's response): 7 s on 4 vCPUs (Intel Xeon).", "pydefect, finite-size charge corrections, 7 runs: 1 to 2 s each on 4 vCPUs (AMD EPYC), summing to 11 s.", "Its runs, timed or not, include those on the perfect crystal, and the semilocal search for the defect's structures."]}}